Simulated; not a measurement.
{"material": "amorphous Hf₀.₅Sc₀.₅O₁.₅N₀.₁₇ on 4H-SiC", "family": "amorphous insulators on GaN and silicon carbide", "design": {"channel": "4H-SiC", "host": "Sc", "guest": "Hf", "share": 0.5, "nitrogen": 0.1}, "what": "one periodic stack of amorphous Hf₀.₅Sc₀.₅O₁.₅N₀.₁₇ and 4H-SiC(0001), with two interfaces", "formula": "Hf18Sc18C120H24N8O63Si120", "method": "Quenched from the melt with the learned potential PET-MAD, and partly relaxed in r²SCAN with the channel's inner planes held. The barriers use this stack's line-up, HSE06 edges for the channel, and dielectric-dependent PBE0 edges for the vibrating glass. The channel is two mirrored halves, whose backs are capped with hydrogen and face each other across a gap.", "check_against_measurements": {"summary": "Barriers for holes were compared with 18 photoemission values from three groups, mostly of simple oxides on GaN. A change of insulator within one group's values was 0.63 eV off, against 1.03 eV for predicting no change, but among the metal oxides alone it was hardly better than predicting no change. Barriers for electrons failed the same check (1.6 eV off, no better than no change), and oxynitrides, the interface's own dipole and the other properties are unchecked.", "properties": {"barrier for holes": {"bar": "missed, with an error in a change of 0.63 eV, where 0.5 was allowed and predicting no change gives 1.03", "least_change_taken_as_resolved": "0.65 eV"}}, "failed": {"barrier for electrons": "an error in a change of 1.63 eV, against a bar of 0.50 and 1.60 for predicting no change"}}, "known_limit": "Against 12 measured cases on GaN and SiC, ten of this method's conduction edges were within about 0.8 eV, as often high as low. MgO's was about 3 eV too low, and that of an oxide of Al and Ti 1.5 eV too high. So a change in the barrier for electrons between insulators was no better than predicting none.", "caveats": ["By our own rule, a cell is partly crystallised if its cations' strongest Bragg peak is over half a perfect crystal's. Glassy ones have 0.15 to 0.4 of it, and some lie between.", "The hybrid's gaps of these glasses can miss those of real films by about 2 eV either way. Silica's is 9.9 eV against a measured 8.9 (Afanas'ev and Stesmans, 2000), and MgO's barriers on GaN are 2.3 eV for holes and 0.1 for electrons, against a measured 1.2 and 2.8 (Supardan and colleagues, 2019)."], "against_photoemission": "This very pair wasn't compared. In the check's Al₂Hf₂O₇ on 4H-SiC, the insulator's conduction edge over the channel's valence edge is 0.24 eV below one group's measured value, and the barrier for holes is 1.01 eV above one group's measured value. In the check's HfO₂ on 4H-SiC, the insulator's conduction edge over the channel's valence edge is 0.23 eV above one group's measured value, and the barrier for holes is 0.57 eV above one group's measured value. Nitrogen moves the valence edge, and this design may miss by another amount.", "quench_ps": 13.8, "partly_crystallised": false, "strongest_bragg_peak_of_the_cations": 0.491, "barriers_ev": {"electrons": 0.251, "holes": 1.669}, "r2scan_gap_at_one_k_point_ev": 2.584, "largest_force_left_ev_angstrom": 0.052, "structure_from_learned_potential": {"lattice_angstrom": [[9.228, 5.328, 0.0], [-9.228, 5.328, 0.0], [0.0, 0.0, 43.627]], "sites_fractional": [["Si", 0.0004, 0.5005, 0.63], ["Si", 0.1681, 0.8334, 0.6283], ["Si", 0.9991, 0.0, 0.6271], ["Si", 0.1679, 0.335, 0.6283], ["Si", 0.3375, 0.6674, 0.6282], ["Si", 0.3333, 0.1679, 0.6283], ["Si", 0.4997, 0.4997, 0.6275], ["Si", 0.6688, 0.8336, 0.6277], ["Si", 0.5024, 0.0004, 0.6278], ["Si", 0.6632, 0.3314, 0.629], ["Si", 0.8324, 0.6665, 0.6289], ["Si", 0.8334, 0.1667, 0.629], ["C", 0.168, 0.6663, 0.6148], ["C", 0.3344, 0.0002, 0.6144], ["C", 0.1669, 0.1668, 0.6137], ["C", 0.3335, 0.501, 0.6133], ["C", 0.5022, 0.8344, 0.6136], ["C", 0.4996, 0.3322, 0.6135], ["C", 0.668, 0.6676, 0.6135], ["C", 0.8332, 0.0014, 0.6137], ["C", 0.6677, 0.1672, 0.6144], ["C", 0.8325, 0.4986, 0.6151], ["C", 0.0013, 0.8331, 0.6141], ["C", 0.9988, 0.3338, 0.6146], ["Si", 0.1667, 0.6663, 0.5709], ["Si", 0.3334, 0.0, 0.5706], ["Si", 0.1668, 0.1669, 0.5705], ["Si", 0.3331, 0.5003, 0.5704], ["Si", 0.5004, 0.8334, 0.5703], ["Si", 0.4999, 0.3331, 0.5705], ["Si", 0.6671, 0.6669, 0.5704], ["Si", 0.8332, 0.0005, 0.5703], ["Si", 0.6671, 0.1671, 0.5706], ["Si", 0.8329, 0.4995, 0.5711], ["Si", 0.0002, 0.8331, 0.5706], ["Si", 0.9995, 0.3336, 0.5709], ["C", 0.1667, 0.5, 0.5561], ["C", 0.3333, 0.8333, 0.5561], ["C", 0.1667, 1.0, 0.5561], ["C", 0.3333, 0.3333, 0.5561], ["C", 0.5, 0.6667, 0.5561], ["C", 0.5, 0.1667, 0.5561], ["C", 0.6667, 0.5, 0.5561], ["C", 0.8333, 0.8333, 0.5561], ["C", 0.6667, 1.0, 0.5561], ["C", 0.8333, 0.3333, 0.5561], ["C", 0.0, 0.6667, 0.5561], ["C", 0.0, 0.1667, 0.5561], ["Si", 0.1667, 0.5, 0.5127], ["Si", 0.3333, 0.8333, 0.5127], ["Si", 0.1667, 1.0, 0.5127], ["Si", 0.3333, 0.3333, 0.5127], ["Si", 0.5, 0.6667, 0.5127], ["Si", 0.5, 0.1667, 0.5127], ["Si", 0.6667, 0.5, 0.5127], ["Si", 0.8333, 0.8333, 0.5127], ["Si", 0.6667, 1.0, 0.5127], ["Si", 0.8333, 0.3333, 0.5127], ["Si", 0.0, 0.6667, 0.5127], ["Si", 0.0, 0.1667, 0.5127], ["C", 0.1667, 0.6667, 0.4983], ["C", 0.3333, 0.0, 0.4983], ["C", 0.1667, 0.1667, 0.4983], ["C", 0.3333, 0.5, 0.4983], ["C", 0.5, 0.8333, 0.4983], ["C", 0.5, 0.3333, 0.4983], ["C", 0.6667, 0.6667, 0.4983], ["C", 0.8333, 0.0, 0.4983], ["C", 0.6667, 0.1667, 0.4983], ["C", 0.8333, 0.5, 0.4983], ["C", 0.0, 0.8333, 0.4983], ["C", 0.0, 0.3333, 0.4983], ["Si", 0.1667, 0.6667, 0.455], ["Si", 0.3333, 0.0, 0.455], ["Si", 0.1667, 0.1667, 0.455], ["Si", 0.3333, 0.5, 0.455], ["Si", 0.5, 0.8333, 0.455], ["Si", 0.5, 0.3333, 0.455], ["Si", 0.6667, 0.6667, 0.455], ["Si", 0.8333, 0.0, 0.455], ["Si", 0.6667, 0.1667, 0.455], ["Si", 0.8333, 0.5, 0.455], ["Si", 0.0, 0.8333, 0.455], ["Si", 0.0, 0.3333, 0.455], ["C", 1.0, 0.5, 0.4407], ["C", 0.1667, 0.8333, 0.4407], ["C", 0.0, 0.0, 0.4407], ["C", 0.1667, 0.3333, 0.4407], ["C", 0.3333, 0.6667, 0.4407], ["C", 0.3333, 0.1667, 0.4407], ["C", 0.5, 0.5, 0.4407], ["C", 0.6667, 0.8333, 0.4407], ["C", 0.5, 1.0, 0.4407], ["C", 0.6667, 0.3333, 0.4407], ["C", 0.8333, 0.6667, 0.4407], ["C", 0.8333, 0.1667, 0.4407], ["Si", 1.0, 0.5, 0.3973], ["Si", 0.1667, 0.8333, 0.3973], ["Si", 0.0, 0.0, 0.3973], ["Si", 0.1667, 0.3333, 0.3973], ["Si", 0.3333, 0.6667, 0.3973], ["Si", 0.3333, 0.1667, 0.3973], ["Si", 0.5, 0.5, 0.3973], ["Si", 0.6667, 0.8333, 0.3973], ["Si", 0.5, 1.0, 0.3973], ["Si", 0.6667, 0.3333, 0.3973], ["Si", 0.8333, 0.6667, 0.3973], ["Si", 0.8333, 0.1667, 0.3973], ["C", 0.1667, 0.6667, 0.3828], ["C", 0.3333, 0.0, 0.3828], ["C", 0.1667, 0.1667, 0.3828], ["C", 0.3333, 0.5, 0.3828], ["C", 0.5, 0.8333, 0.3828], ["C", 0.5, 0.3333, 0.3828], ["C", 0.6667, 0.6667, 0.3828], ["C", 0.8333, 0.0, 0.3828], ["C", 0.6667, 0.1667, 0.3828], ["C", 0.8333, 0.5, 0.3828], ["C", 0.0, 0.8333, 0.3828], ["C", 0.0, 0.3333, 0.3828], ["H", 0.1667, 0.6667, 0.3583], ["H", 0.3333, 0.0, 0.3583], ["H", 0.1667, 0.1667, 0.3583], ["H", 0.3333, 0.5, 0.3583], ["H", 0.5, 0.8333, 0.3583], ["H", 0.5, 0.3333, 0.3583], ["H", 0.6667, 0.6667, 0.3583], ["H", 0.8333, 0.0, 0.3583], ["H", 0.6667, 0.1667, 0.3583], ["H", 0.8333, 0.5, 0.3583], ["H", 0.0, 0.8333, 0.3583], ["H", 0.0, 0.3333, 0.3583], ["Si", 0.0006, 0.504, 0.9987], ["Si", 0.1694, 0.8377, 0.9996], ["Si", 0.9978, 0.0033, 0.0007], ["Si", 0.169, 0.3387, 0.0012], ["Si", 0.3335, 0.6726, 0.9998], ["Si", 0.3295, 0.169, 0.9996], ["Si", 0.5025, 0.5035, 0.9998], ["Si", 0.6668, 0.841, 0.9999], ["Si", 0.5019, 0.0039, 0.0001], ["Si", 0.6635, 0.337, 0.998], ["Si", 0.8321, 0.6686, 0.0006], ["Si", 0.8354, 0.1722, 0.001], ["C", 0.1671, 0.6708, 0.0142], ["C", 0.3348, 0.004, 0.0139], ["C", 0.1643, 0.169, 0.0148], ["C", 0.3363, 0.506, 0.0141], ["C", 0.5004, 0.8373, 0.0145], ["C", 0.4979, 0.3351, 0.014], ["C", 0.6672, 0.6724, 0.0139], ["C", 0.8328, 0.0038, 0.0149], ["C", 0.667, 0.1717, 0.0136], ["C", 0.8314, 0.5015, 0.0137], ["C", 0.0009, 0.8362, 0.0139], ["C", 0.0015, 0.3379, 0.0147], ["Si", 0.1666, 0.6674, 0.0574], ["Si", 0.3337, 0.0006, 0.0575], ["Si", 0.1662, 0.167, 0.0579], ["Si", 0.334, 0.5013, 0.0576], ["Si", 0.5001, 0.8339, 0.0578], ["Si", 0.4995, 0.3335, 0.0574], ["Si", 0.6666, 0.6675, 0.0576], ["Si", 0.8333, 0.0006, 0.058], ["Si", 0.6666, 0.168, 0.0574], ["Si", 0.8327, 0.4999, 0.0572], ["Si", 0.0004, 0.8336, 0.0576], ["Si", 0.0003, 0.3343, 0.0578], ["C", 0.1667, 0.5, 0.072], ["C", 0.3333, 0.8333, 0.072], ["C", 0.1667, 1.0, 0.072], ["C", 0.3333, 0.3333, 0.072], ["C", 0.5, 0.6667, 0.072], ["C", 0.5, 0.1667, 0.072], ["C", 0.6667, 0.5, 0.072], ["C", 0.8333, 0.8333, 0.072], ["C", 0.6667, 1.0, 0.072], ["C", 0.8333, 0.3333, 0.072], ["C", 0.0, 0.6667, 0.072], ["C", 0.0, 0.1667, 0.072], ["Si", 0.1667, 0.5, 0.1154], ["Si", 0.3333, 0.8333, 0.1154], ["Si", 0.1667, 1.0, 0.1154], ["Si", 0.3333, 0.3333, 0.1154], ["Si", 0.5, 0.6667, 0.1154], ["Si", 0.5, 0.1667, 0.1154], ["Si", 0.6667, 0.5, 0.1154], ["Si", 0.8333, 0.8333, 0.1154], ["Si", 0.6667, 1.0, 0.1154], ["Si", 0.8333, 0.3333, 0.1154], ["Si", 0.0, 0.6667, 0.1154], ["Si", 0.0, 0.1667, 0.1154], ["C", 0.1667, 0.6667, 0.1299], ["C", 0.3333, 0.0, 0.1299], ["C", 0.1667, 0.1667, 0.1299], ["C", 0.3333, 0.5, 0.1299], ["C", 0.5, 0.8333, 0.1299], ["C", 0.5, 0.3333, 0.1299], ["C", 0.6667, 0.6667, 0.1299], ["C", 0.8333, 0.0, 0.1299], ["C", 0.6667, 0.1667, 0.1299], ["C", 0.8333, 0.5, 0.1299], ["C", 0.0, 0.8333, 0.1299], ["C", 0.0, 0.3333, 0.1299], ["Si", 0.1667, 0.6667, 0.1732], ["Si", 0.3333, 0.0, 0.1732], ["Si", 0.1667, 0.1667, 0.1732], ["Si", 0.3333, 0.5, 0.1732], ["Si", 0.5, 0.8333, 0.1732], ["Si", 0.5, 0.3333, 0.1732], ["Si", 0.6667, 0.6667, 0.1732], ["Si", 0.8333, 0.0, 0.1732], ["Si", 0.6667, 0.1667, 0.1732], ["Si", 0.8333, 0.5, 0.1732], ["Si", 0.0, 0.8333, 0.1732], ["Si", 0.0, 0.3333, 0.1732], ["C", 1.0, 0.5, 0.1874], ["C", 0.1667, 0.8333, 0.1874], ["C", 0.0, 0.0, 0.1874], ["C", 0.1667, 0.3333, 0.1874], ["C", 0.3333, 0.6667, 0.1874], ["C", 0.3333, 0.1667, 0.1874], ["C", 0.5, 0.5, 0.1874], ["C", 0.6667, 0.8333, 0.1874], ["C", 0.5, 1.0, 0.1874], ["C", 0.6667, 0.3333, 0.1874], ["C", 0.8333, 0.6667, 0.1874], ["C", 0.8333, 0.1667, 0.1874], ["Si", 1.0, 0.5, 0.2309], ["Si", 0.1667, 0.8333, 0.2309], ["Si", 0.0, 0.0, 0.2309], ["Si", 0.1667, 0.3333, 0.2309], ["Si", 0.3333, 0.6667, 0.2309], ["Si", 0.3333, 0.1667, 0.2309], ["Si", 0.5, 0.5, 0.2309], ["Si", 0.6667, 0.8333, 0.2309], ["Si", 0.5, 1.0, 0.2309], ["Si", 0.6667, 0.3333, 0.2309], ["Si", 0.8333, 0.6667, 0.2309], ["Si", 0.8333, 0.1667, 0.2309], ["C", 0.1667, 0.6667, 0.2453], ["C", 0.3333, 0.0, 0.2453], ["C", 0.1667, 0.1667, 0.2453], ["C", 0.3333, 0.5, 0.2453], ["C", 0.5, 0.8333, 0.2453], ["C", 0.5, 0.3333, 0.2453], ["C", 0.6667, 0.6667, 0.2453], ["C", 0.8333, 0.0, 0.2453], ["C", 0.6667, 0.1667, 0.2453], ["C", 0.8333, 0.5, 0.2453], ["C", 0.0, 0.8333, 0.2453], ["C", 0.0, 0.3333, 0.2453], ["H", 0.1667, 0.6667, 0.2698], ["H", 0.3333, 0.0, 0.2698], ["H", 0.1667, 0.1667, 0.2698], ["H", 0.3333, 0.5, 0.2698], ["H", 0.5, 0.8333, 0.2698], ["H", 0.5, 0.3333, 0.2698], ["H", 0.6667, 0.6667, 0.2698], ["H", 0.8333, 0.0, 0.2698], ["H", 0.6667, 0.1667, 0.2698], ["H", 0.8333, 0.5, 0.2698], ["H", 0.0, 0.8333, 0.2698], ["H", 0.0, 0.3333, 0.2698], ["O", 0.0021, 0.5082, 0.8558], ["O", 0.7686, 0.9409, 0.9011], ["O", 0.5976, 0.2882, 0.7284], ["Sc", 0.9789, 0.6674, 0.6943], ["O", 0.698, 0.0255, 0.7214], ["O", 0.8399, 0.6691, 0.6661], ["O", 0.1618, 0.4434, 0.7303], ["O", 0.1769, 0.8437, 0.9613], ["O", 0.6443, 0.3119, 0.6671], ["O", 0.8751, 0.5889, 0.7372], ["Sc", 0.9327, 0.1754, 0.8052], ["Hf", 0.343, 0.8398, 0.695], ["O", 0.3059, 0.1838, 0.8515], ["N", 0.1167, 0.6623, 0.7854], ["Sc", 0.4355, 0.1067, 0.8762], ["O", 0.5255, 0.9934, 0.9024], ["Hf", 0.6045, 0.8672, 0.7529], ["Hf", 0.655, 0.1682, 0.6991], ["O", 0.3304, 0.1683, 0.6662], ["O", 0.3571, 0.2703, 0.7831], ["O", 0.8845, 0.7787, 0.782], ["O", 0.3108, 0.2083, 0.7258], ["Hf", 0.2495, 0.6309, 0.7527], ["O", 0.657, 0.6487, 0.9092], ["Sc", 0.1528, 0.0669, 0.6958], ["Sc", 0.3464, 0.5113, 0.9366], ["N", 0.094, 0.2999, 0.8419], ["O", 0.2976, 0.006, 0.9097], ["O", 0.2756, 0.6703, 0.8363], ["Sc", 0.0099, 0.3444, 0.9389], ["N", 0.0029, 0.5058, 0.9602], ["O", 0.0386, 0.1596, 0.7151], ["Hf", 0.2717, 0.3384, 0.8731], ["O", 0.1642, 0.7196, 0.9065], ["O", 0.5098, 0.5065, 0.9621], ["Sc", 0.2843, 0.8408, 0.8101], ["O", 0.5182, 0.5106, 0.7257], ["O", 0.8539, 0.2297, 0.9034], ["Sc", 0.7842, 0.8472, 0.8098], ["O", 0.6009, 0.7017, 0.7824], ["Hf", 0.8095, 0.8198, 0.9333], ["O", 0.4311, 0.9967, 0.8384], ["Sc", 0.4863, 0.348, 0.6943], ["O", 0.5999, 0.2996, 0.8875], ["Sc", 0.5749, 0.7428, 0.8811], ["O", 0.0992, 0.1451, 0.8981], ["Hf", 0.4246, 0.1447, 0.7586], ["O", 0.7821, 0.1604, 0.8437], ["O", 0.9892, 0.9972, 0.6646], ["Sc", 0.8377, 0.9797, 0.6973], ["O", 0.3058, 0.1593, 0.9628], ["O", 0.9398, 0.0056, 0.8358], ["Hf", 0.9321, 0.13, 0.8716], ["O", 0.8277, 0.6716, 0.9623], ["O", 0.8279, 0.1629, 0.668], ["Sc", 0.6963, 0.6123, 0.7548], ["O", 0.8447, 0.315, 0.7195], ["O", 0.1745, 0.8304, 0.6669], ["O", 0.5064, 0.9999, 0.6661], ["O", 0.4296, 0.0189, 0.7218], ["Hf", 0.0514, 0.7928, 0.7598], ["Hf", 0.6134, 0.4379, 0.9246], ["Hf", 0.2098, 0.2964, 0.7508], ["O", 0.4358, 0.8243, 0.786], ["O", 0.4052, 0.3749, 0.9101], ["O", 0.9187, 0.3498, 0.7893], ["O", 0.0041, 0.5062, 0.6683], ["O", 0.7469, 0.9955, 0.7883], ["O", 0.1779, 0.3495, 0.9634], ["Hf", 0.1568, 0.046, 0.9305], ["O", 0.6824, 0.4598, 0.7813], ["Hf", 0.204, 0.5972, 0.8804], ["O", 0.1624, 0.3365, 0.6652], ["Hf", 0.1984, 0.123, 0.8096], ["N", 0.2314, 0.9746, 0.7836], ["O", 0.6787, 0.8622, 0.9617], ["Hf", 0.5293, 0.6608, 0.6943], ["N", 0.4984, 0.5012, 0.6658], ["Sc", 0.992, 0.6591, 0.9348], ["O", 0.5074, 0.9962, 0.9621], ["O", 0.674, 0.8352, 0.666], ["Hf", 0.0875, 0.4945, 0.815], ["Hf", 0.779, 0.374, 0.7598], ["O", 0.6477, 0.3396, 0.9606], ["O", 0.1656, 0.7234, 0.7237], ["Sc", 0.021, 0.3374, 0.6944], ["Sc", 0.6913, 0.0493, 0.9308], ["O", 0.8261, 0.5114, 0.9087], ["O", 0.3605, 0.6866, 0.6663], ["N", 0.428, 0.7429, 0.7248], ["O", 0.2613, 0.498, 0.787], ["O", 0.4203, 0.5427, 0.8568], ["O", 0.6127, 0.8192, 0.8382], ["O", 0.8399, 0.1735, 0.9633], ["O", 0.4037, 0.7097, 0.9052], ["N", 0.0725, 0.1546, 0.7795], ["Sc", 0.4401, 0.6419, 0.8154], ["Sc", 0.6116, 0.0353, 0.8173], ["O", 0.3409, 0.6837, 0.962], ["O", 0.9878, 0.995, 0.9626], ["O", 0.9915, 0.8494, 0.9154], ["O", 0.0416, 0.8791, 0.7188], ["Sc", 0.811, 0.3665, 0.8788], ["Hf", 0.3536, 0.8584, 0.9301], ["O", 0.7137, 0.7936, 0.7248], ["O", 0.6, 0.1602, 0.7808], ["N", 0.1756, 0.4287, 0.9043]]}, "structure_after_r2scan": {"lattice_angstrom": [[9.228, 5.328, 0.0], [-9.228, 5.328, 0.0], [0.0, 0.0, 43.627]], "sites_fractional": [["Si", 0.9999, 0.4987, 0.6299], ["Si", 0.1676, 0.8316, 0.6282], ["Si", 0.9987, 0.9981, 0.6271], ["Si", 0.1672, 0.3327, 0.6283], ["Si", 0.3369, 0.6656, 0.628], ["Si", 0.3323, 0.1658, 0.6282], ["Si", 0.4992, 0.4977, 0.6274], ["Si", 0.668, 0.8314, 0.6276], ["Si", 0.5018, 0.9985, 0.6276], ["Si", 0.6627, 0.3294, 0.6289], ["Si", 0.8322, 0.6648, 0.6288], ["Si", 0.8328, 0.1646, 0.6289], ["C", 0.1675, 0.6647, 0.6147], ["C", 0.3341, 0.9987, 0.6144], ["C", 0.1662, 0.1652, 0.6137], ["C", 0.3327, 0.499, 0.6133], ["C", 0.5018, 0.8328, 0.6135], ["C", 0.4992, 0.3304, 0.6135], ["C", 0.6677, 0.6659, 0.6135], ["C", 0.8327, 0.9994, 0.6138], ["C", 0.6673, 0.1655, 0.6143], ["C", 0.832, 0.497, 0.6151], ["C", 0.0009, 0.8316, 0.6141], ["C", 0.9985, 0.332, 0.6147], ["Si", 0.1666, 0.6659, 0.5709], ["Si", 0.3333, 0.9997, 0.5707], ["Si", 0.1668, 0.1666, 0.5705], ["Si", 0.333, 0.4999, 0.5704], ["Si", 0.5003, 0.833, 0.5703], ["Si", 0.4999, 0.3327, 0.5705], ["Si", 0.667, 0.6666, 0.5705], ["Si", 0.833, 0.0001, 0.5704], ["Si", 0.667, 0.1667, 0.5707], ["Si", 0.8328, 0.4991, 0.5712], ["Si", 0.0002, 0.8328, 0.5706], ["Si", 0.9993, 0.3331, 0.571], ["C", 0.1667, 0.5, 0.5561], ["C", 0.3333, 0.8333, 0.5561], ["C", 0.1667, 1.0, 0.5561], ["C", 0.3333, 0.3333, 0.5561], ["C", 0.5, 0.6667, 0.5561], ["C", 0.5, 0.1667, 0.5561], ["C", 0.6667, 0.5, 0.5561], ["C", 0.8333, 0.8333, 0.5561], ["C", 0.6667, 1.0, 0.5561], ["C", 0.8333, 0.3333, 0.5561], ["C", 0.0, 0.6667, 0.5561], ["C", 0.0, 0.1667, 0.5561], ["Si", 0.1667, 0.5, 0.5127], ["Si", 0.3333, 0.8333, 0.5127], ["Si", 0.1667, 1.0, 0.5127], ["Si", 0.3333, 0.3333, 0.5127], ["Si", 0.5, 0.6667, 0.5127], ["Si", 0.5, 0.1667, 0.5127], ["Si", 0.6667, 0.5, 0.5127], ["Si", 0.8333, 0.8333, 0.5127], ["Si", 0.6667, 1.0, 0.5127], ["Si", 0.8333, 0.3333, 0.5127], ["Si", 0.0, 0.6667, 0.5127], ["Si", 0.0, 0.1667, 0.5127], ["C", 0.1667, 0.6667, 0.4983], ["C", 0.3333, 0.0, 0.4983], ["C", 0.1667, 0.1667, 0.4983], ["C", 0.3333, 0.5, 0.4983], ["C", 0.5, 0.8333, 0.4983], ["C", 0.5, 0.3333, 0.4983], ["C", 0.6667, 0.6667, 0.4983], ["C", 0.8333, 0.0, 0.4983], ["C", 0.6667, 0.1667, 0.4983], ["C", 0.8333, 0.5, 0.4983], ["C", 0.0, 0.8333, 0.4983], ["C", 0.0, 0.3333, 0.4983], ["Si", 0.1667, 0.6667, 0.455], ["Si", 0.3333, 0.0, 0.455], ["Si", 0.1667, 0.1667, 0.455], ["Si", 0.3333, 0.5, 0.455], ["Si", 0.5, 0.8333, 0.455], ["Si", 0.5, 0.3333, 0.455], ["Si", 0.6667, 0.6667, 0.455], ["Si", 0.8333, 0.0, 0.455], ["Si", 0.6667, 0.1667, 0.455], ["Si", 0.8333, 0.5, 0.455], ["Si", 0.0, 0.8333, 0.455], ["Si", 0.0, 0.3333, 0.455], ["C", 1.0, 0.5, 0.4407], ["C", 0.1667, 0.8333, 0.4407], ["C", 0.0, 0.0, 0.4407], ["C", 0.1667, 0.3333, 0.4407], ["C", 0.3333, 0.6667, 0.4407], ["C", 0.3333, 0.1667, 0.4407], ["C", 0.5, 0.5, 0.4407], ["C", 0.6667, 0.8333, 0.4407], ["C", 0.5, 1.0, 0.4407], ["C", 0.6667, 0.3333, 0.4407], ["C", 0.8333, 0.6667, 0.4407], ["C", 0.8333, 0.1667, 0.4407], ["Si", 1.0, 0.5, 0.3973], ["Si", 0.1667, 0.8333, 0.3973], ["Si", 0.0, 0.0, 0.3973], ["Si", 0.1667, 0.3333, 0.3973], ["Si", 0.3333, 0.6667, 0.3973], ["Si", 0.3333, 0.1667, 0.3973], ["Si", 0.5, 0.5, 0.3973], ["Si", 0.6667, 0.8333, 0.3973], ["Si", 0.5, 1.0, 0.3973], ["Si", 0.6667, 0.3333, 0.3973], ["Si", 0.8333, 0.6667, 0.3973], ["Si", 0.8333, 0.1667, 0.3973], ["C", 0.1667, 0.6667, 0.3828], ["C", 0.3333, 0.0, 0.3828], ["C", 0.1667, 0.1667, 0.3828], ["C", 0.3333, 0.5, 0.3828], ["C", 0.5, 0.8333, 0.3828], ["C", 0.5, 0.3333, 0.3828], ["C", 0.6667, 0.6667, 0.3828], ["C", 0.8333, 0.0, 0.3828], ["C", 0.6667, 0.1667, 0.3828], ["C", 0.8333, 0.5, 0.3828], ["C", 0.0, 0.8333, 0.3828], ["C", 0.0, 0.3333, 0.3828], ["H", 0.1667, 0.6667, 0.3583], ["H", 0.3333, 0.0, 0.3583], ["H", 0.1667, 0.1667, 0.3583], ["H", 0.3333, 0.5, 0.3583], ["H", 0.5, 0.8333, 0.3583], ["H", 0.5, 0.3333, 0.3583], ["H", 0.6667, 0.6667, 0.3583], ["H", 0.8333, 0.0, 0.3583], ["H", 0.6667, 0.1667, 0.3583], ["H", 0.8333, 0.5, 0.3583], ["H", 0.0, 0.8333, 0.3583], ["H", 0.0, 0.3333, 0.3583], ["Si", 0.9998, 0.501, 0.9987], ["Si", 0.1684, 0.8347, 0.9995], ["Si", 0.997, 0.0001, 0.0006], ["Si", 0.1681, 0.3352, 0.0011], ["Si", 0.3329, 0.6696, 0.9999], ["Si", 0.3289, 0.1659, 0.9994], ["Si", 0.5018, 0.5005, 0.9997], ["Si", 0.6663, 0.8381, 0.0], ["Si", 0.5008, 0.0008, 0.0], ["Si", 0.6629, 0.3339, 0.9982], ["Si", 0.8314, 0.6654, 0.0006], ["Si", 0.8343, 0.1686, 0.0011], ["C", 0.1665, 0.6683, 0.0142], ["C", 0.3341, 0.0013, 0.0138], ["C", 0.164, 0.1663, 0.0146], ["C", 0.3355, 0.503, 0.0139], ["C", 0.4999, 0.8346, 0.0145], ["C", 0.4974, 0.3324, 0.0138], ["C", 0.6666, 0.6697, 0.0138], ["C", 0.8325, 0.0012, 0.0149], ["C", 0.6663, 0.1688, 0.0135], ["C", 0.8309, 0.499, 0.0137], ["C", 0.0002, 0.8335, 0.0138], ["C", 0.0008, 0.3349, 0.0146], ["Si", 0.1665, 0.6669, 0.0574], ["Si", 0.3336, 0.0001, 0.0574], ["Si", 0.166, 0.1664, 0.0577], ["Si", 0.3339, 0.5007, 0.0575], ["Si", 0.4999, 0.8334, 0.0577], ["Si", 0.4994, 0.3329, 0.0573], ["Si", 0.6665, 0.6671, 0.0575], ["Si", 0.8332, 0.0001, 0.058], ["Si", 0.6664, 0.1673, 0.0573], ["Si", 0.8327, 0.4994, 0.0572], ["Si", 0.0002, 0.8331, 0.0575], ["Si", 0.0001, 0.3337, 0.0577], ["C", 0.1667, 0.5, 0.072], ["C", 0.3333, 0.8333, 0.072], ["C", 0.1667, 1.0, 0.072], ["C", 0.3333, 0.3333, 0.072], ["C", 0.5, 0.6667, 0.072], ["C", 0.5, 0.1667, 0.072], ["C", 0.6667, 0.5, 0.072], ["C", 0.8333, 0.8333, 0.072], ["C", 0.6667, 1.0, 0.072], ["C", 0.8333, 0.3333, 0.072], ["C", 0.0, 0.6667, 0.072], ["C", 0.0, 0.1667, 0.072], ["Si", 0.1667, 0.5, 0.1154], ["Si", 0.3333, 0.8333, 0.1154], ["Si", 0.1667, 1.0, 0.1154], ["Si", 0.3333, 0.3333, 0.1154], ["Si", 0.5, 0.6667, 0.1154], ["Si", 0.5, 0.1667, 0.1154], ["Si", 0.6667, 0.5, 0.1154], ["Si", 0.8333, 0.8333, 0.1154], ["Si", 0.6667, 1.0, 0.1154], ["Si", 0.8333, 0.3333, 0.1154], ["Si", 0.0, 0.6667, 0.1154], ["Si", 0.0, 0.1667, 0.1154], ["C", 0.1667, 0.6667, 0.1299], ["C", 0.3333, 0.0, 0.1299], ["C", 0.1667, 0.1667, 0.1299], ["C", 0.3333, 0.5, 0.1299], ["C", 0.5, 0.8333, 0.1299], ["C", 0.5, 0.3333, 0.1299], ["C", 0.6667, 0.6667, 0.1299], ["C", 0.8333, 0.0, 0.1299], ["C", 0.6667, 0.1667, 0.1299], ["C", 0.8333, 0.5, 0.1299], ["C", 0.0, 0.8333, 0.1299], ["C", 0.0, 0.3333, 0.1299], ["Si", 0.1667, 0.6667, 0.1732], ["Si", 0.3333, 0.0, 0.1732], ["Si", 0.1667, 0.1667, 0.1732], ["Si", 0.3333, 0.5, 0.1732], ["Si", 0.5, 0.8333, 0.1732], ["Si", 0.5, 0.3333, 0.1732], ["Si", 0.6667, 0.6667, 0.1732], ["Si", 0.8333, 0.0, 0.1732], ["Si", 0.6667, 0.1667, 0.1732], ["Si", 0.8333, 0.5, 0.1732], ["Si", 0.0, 0.8333, 0.1732], ["Si", 0.0, 0.3333, 0.1732], ["C", 1.0, 0.5, 0.1874], ["C", 0.1667, 0.8333, 0.1874], ["C", 0.0, 0.0, 0.1874], ["C", 0.1667, 0.3333, 0.1874], ["C", 0.3333, 0.6667, 0.1874], ["C", 0.3333, 0.1667, 0.1874], ["C", 0.5, 0.5, 0.1874], ["C", 0.6667, 0.8333, 0.1874], ["C", 0.5, 1.0, 0.1874], ["C", 0.6667, 0.3333, 0.1874], ["C", 0.8333, 0.6667, 0.1874], ["C", 0.8333, 0.1667, 0.1874], ["Si", 1.0, 0.5, 0.2309], ["Si", 0.1667, 0.8333, 0.2309], ["Si", 0.0, 0.0, 0.2309], ["Si", 0.1667, 0.3333, 0.2309], ["Si", 0.3333, 0.6667, 0.2309], ["Si", 0.3333, 0.1667, 0.2309], ["Si", 0.5, 0.5, 0.2309], ["Si", 0.6667, 0.8333, 0.2309], ["Si", 0.5, 1.0, 0.2309], ["Si", 0.6667, 0.3333, 0.2309], ["Si", 0.8333, 0.6667, 0.2309], ["Si", 0.8333, 0.1667, 0.2309], ["C", 0.1667, 0.6667, 0.2453], ["C", 0.3333, 0.0, 0.2453], ["C", 0.1667, 0.1667, 0.2453], ["C", 0.3333, 0.5, 0.2453], ["C", 0.5, 0.8333, 0.2453], ["C", 0.5, 0.3333, 0.2453], ["C", 0.6667, 0.6667, 0.2453], ["C", 0.8333, 0.0, 0.2453], ["C", 0.6667, 0.1667, 0.2453], ["C", 0.8333, 0.5, 0.2453], ["C", 0.0, 0.8333, 0.2453], ["C", 0.0, 0.3333, 0.2453], ["H", 0.1667, 0.6667, 0.2698], ["H", 0.3333, 0.0, 0.2698], ["H", 0.1667, 0.1667, 0.2698], ["H", 0.3333, 0.5, 0.2698], ["H", 0.5, 0.8333, 0.2698], ["H", 0.5, 0.3333, 0.2698], ["H", 0.6667, 0.6667, 0.2698], ["H", 0.8333, 0.0, 0.2698], ["H", 0.6667, 0.1667, 0.2698], ["H", 0.8333, 0.5, 0.2698], ["H", 0.0, 0.8333, 0.2698], ["H", 0.0, 0.3333, 0.2698], ["O", 0.999, 0.4974, 0.8555], ["O", 0.7658, 0.9333, 0.901], ["O", 0.597, 0.284, 0.7283], ["Sc", 0.9777, 0.6623, 0.694], ["O", 0.6968, 0.0207, 0.7211], ["O", 0.8396, 0.667, 0.6661], ["O", 0.1623, 0.4374, 0.7297], ["O", 0.1738, 0.8384, 0.9611], ["O", 0.6431, 0.3083, 0.667], ["O", 0.8727, 0.582, 0.7367], ["Sc", 0.9322, 0.165, 0.8051], ["Hf", 0.3421, 0.8355, 0.6945], ["O", 0.3022, 0.1716, 0.852], ["N", 0.1135, 0.653, 0.785], ["Sc", 0.4322, 0.0947, 0.8763], ["O", 0.5216, 0.9811, 0.9025], ["Hf", 0.6042, 0.8615, 0.7526], ["Hf", 0.6542, 0.1638, 0.6987], ["O", 0.3285, 0.1654, 0.6661], ["O", 0.3566, 0.2639, 0.7836], ["O", 0.8827, 0.7706, 0.7819], ["O", 0.3097, 0.2038, 0.7259], ["Hf", 0.2489, 0.6247, 0.7521], ["O", 0.6561, 0.641, 0.909], ["Sc", 0.1514, 0.0627, 0.6959], ["Sc", 0.3432, 0.5036, 0.9366], ["N", 0.0918, 0.2897, 0.8413], ["O", 0.293, 0.9943, 0.9095], ["O", 0.2723, 0.6598, 0.8356], ["Sc", 0.0065, 0.3378, 0.9391], ["N", 0.0013, 0.5004, 0.9601], ["O", 0.0353, 0.1533, 0.7152], ["Hf", 0.2673, 0.3274, 0.8731], ["O", 0.1605, 0.7079, 0.9066], ["O", 0.5081, 0.502, 0.962], ["Sc", 0.2834, 0.8312, 0.8097], ["O", 0.5155, 0.5053, 0.7255], ["O", 0.8503, 0.2218, 0.9036], ["Sc", 0.7801, 0.8365, 0.8099], ["O", 0.5985, 0.693, 0.7821], ["Hf", 0.8072, 0.813, 0.9336], ["O", 0.4291, 0.9855, 0.8382], ["Sc", 0.4848, 0.3433, 0.6939], ["O", 0.5955, 0.2868, 0.8884], ["Sc", 0.5716, 0.732, 0.881], ["O", 0.0954, 0.136, 0.8982], ["Hf", 0.4247, 0.1391, 0.7582], ["O", 0.7776, 0.1526, 0.8442], ["O", 0.9891, 0.9945, 0.6646], ["Sc", 0.8362, 0.9751, 0.6971], ["O", 0.305, 0.154, 0.9625], ["O", 0.9314, 0.9946, 0.8362], ["Hf", 0.9266, 0.1189, 0.872], ["O", 0.8262, 0.6658, 0.9623], ["O", 0.8264, 0.1593, 0.6678], ["Sc", 0.6937, 0.6038, 0.7548], ["O", 0.8438, 0.3088, 0.7195], ["O", 0.1737, 0.8274, 0.6667], ["O", 0.5055, 0.9962, 0.6659], ["O", 0.4289, 0.0138, 0.7218], ["Hf", 0.0494, 0.7856, 0.7595], ["Hf", 0.6109, 0.4298, 0.9248], ["Hf", 0.2087, 0.2908, 0.7514], ["O", 0.4333, 0.8136, 0.7855], ["O", 0.4033, 0.3697, 0.9098], ["O", 0.9154, 0.3386, 0.7894], ["O", 0.0028, 0.5023, 0.6681], ["O", 0.7452, 0.9863, 0.7885], ["O", 0.1752, 0.3441, 0.9633], ["Hf", 0.1546, 0.0368, 0.9308], ["O", 0.6817, 0.4519, 0.7815], ["Hf", 0.2023, 0.589, 0.88], ["O", 0.1615, 0.3318, 0.6652], ["Hf", 0.2005, 0.1164, 0.8094], ["N", 0.232, 0.9675, 0.7833], ["O", 0.6775, 0.857, 0.9618], ["Hf", 0.5282, 0.6568, 0.6939], ["N", 0.498, 0.4972, 0.6657], ["Sc", 0.9878, 0.6514, 0.9344], ["O", 0.5043, 0.9906, 0.962], ["O", 0.6722, 0.8313, 0.6659], ["Hf", 0.0837, 0.4843, 0.8149], ["Hf", 0.7784, 0.3667, 0.7597], ["O", 0.6478, 0.3344, 0.9606], ["O", 0.1649, 0.7167, 0.7233], ["Sc", 0.0205, 0.3325, 0.6943], ["Sc", 0.6879, 0.0426, 0.9312], ["O", 0.8222, 0.503, 0.908], ["O", 0.359, 0.6826, 0.6661], ["N", 0.4276, 0.739, 0.7244], ["O", 0.2592, 0.4879, 0.7863], ["O", 0.416, 0.5326, 0.8564], ["O", 0.6085, 0.8084, 0.8379], ["O", 0.8381, 0.1678, 0.9634], ["O", 0.4006, 0.6989, 0.9051], ["N", 0.0714, 0.1433, 0.7793], ["Sc", 0.4371, 0.6317, 0.8149], ["Sc", 0.6107, 0.0275, 0.8173], ["O", 0.3389, 0.6777, 0.9619], ["O", 0.9859, 0.989, 0.9625], ["O", 0.9882, 0.8413, 0.9154], ["O", 0.0419, 0.8734, 0.7185], ["Sc", 0.8051, 0.355, 0.8783], ["Hf", 0.35, 0.8483, 0.9305], ["O", 0.7126, 0.7884, 0.7246], ["O", 0.5992, 0.1515, 0.7804], ["N", 0.1713, 0.4201, 0.904]]}, "definitions": "The barrier for holes is the channel's valence edge less the insulator's, and that for electrons is the insulator's conduction edge less the channel's. By our own rule, the glass's valence edge passes over one filled level for every 20 anions, which in oxides usually puts it 0.2 to 0.7 eV under the highest, and with nitrogen can put it further. Its conduction edge passes over up to as many empty levels that are spread over fewer than ten atoms.", "run_times": ["r²SCAN and HSE06 on the channel's crystal (8 atoms): 8 s on 16 vCPUs (Intel Xeon).", "melt, quench and vibrations of the glass with PET-MAD, 6 runs (101 atoms): 1,598 to 2,360 s each on 4 vCPUs (AMD EPYC).", "r²SCAN relaxation of the glass in the DFT code, 6 runs (101 atoms): 128 to 354 s each on 16 vCPUs (AMD EPYC, Intel Xeon).", "levels of the glass in the DFT code, once with HSE06 and twice with dielectric-dependent PBE0, 6 runs (101 atoms): 364 to 923 s each on 16 vCPUs (AMD EPYC, Intel Xeon).", "melt and quench of the insulator on the channel with PET-MAD, 10 runs (275 atoms): 713 to 1,452 s each on 16 vCPUs (AMD EPYC, Intel Xeon).", "r²SCAN relaxation of the stack in the DFT code, 10 runs (371 atoms): 245 to 715 s each on 16 vCPUs (Intel Xeon)."]}